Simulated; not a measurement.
{"step": "SiH3* → SiH2* + H*", "face": "Ti₅Si₃(0001)", "about": "Part of a network of reactions for the thermal atomic layer deposition of Ti5Si3 on itself. The slab was cut from the crystal at rev-vdW-DF2's lattice (a = 7.444, c = 5.105 Å), and is 7.7 Å thick, with its lowest 53% of atoms held and Si and Ti outermost. In rev-vdW-DF2 it had the lowest surface energy of 13 endings of 3 low-index faces that aren't polar, each in its smallest cell, at chemical potentials midway between those of the film's equilibria with its two neighbouring solids. It's a magnet in rev-vdW-DF2, with up to 0.3 μB on an atom, and the learned potentials that proposed its structures take no spin. In rev-vdW-DF2's tests of this slab with Cl, CO and an adatom, a finer k-mesh than the energies' moved an energy of adsorption by up to 0.005 eV (0.2%), and more held layers by 0.08 eV (3.8%), where the percentages are of those energies' mean size. The moments lie in the slab's held underside, and the calculated crystal has none. They vary by a few μB a cell with the method and the k-mesh, at little cost in energy. r²SCAN+rVV10 would make the clean slab a stronger magnet, and 10 meV an atom lower than without spin, but that state isn't used.", "method": "Plane-wave PAW DFT in our DFT code. rev-vdW-DF2 made the structures and vibrations, from starts that learned potentials proposed, and r²SCAN+rVV10, optB88-vdW and RPBE are single points on those structures. optB88-vdW is close kin to rev-vdW-DF2, so their agreement shows little, and RPBE has no dispersion, so it binds large fragments too weakly. A star marks what is adsorbed. Each fragment is alone in its cell on a clean face, where a film that grows is crowded and rough. Energies are electronic, with no zero-point energy unless they say so. The slab is Ti54Si36, with its lowest 48 atoms held, in a cell of 1.44 nm² by 25 Å, with a dipole correction. Its k-mesh is 2×2 shifted for structures and 3×3 shifted for energies, which are extrapolated from a Gaussian smearing of 0.2 eV. Each energy had a search for lower electronic states. rev-vdW-DF2's also tested for a magnet, and the other methods have spin only where it found one. Wavenumbers are with the slab held still, so by the reduced mass the stretch of a bond to one of its atoms is too low, by up to about half where that atom is much the lighter. Reactants and products are each at their lowest found, and apart, from runs that aren't among those timed here. Atoms count as bonded within 1.22 times the sum of their covalent radii plus 0.1 Å, and hollows of different stacking aren't told apart.", "search": "The learned potential PET-MAD began 18 scans and 40 guesses with the bonds half made, and refined the lowest, which it also tried at 24 other places. Another learned potential climbed from 32 copies of the lowest tops. DFT tried 2 of the lowest paths, and a lower one may exist. Moves between sites and conformers are taken to be faster than the step. One calculator jumped between all these structures, which is the likely cause of any warning on its trajectory's energy.", "known_errors": ["Against 15 barriers of small molecules on Ru, Rh, Ir and NiAl, derived from measurements (three are those of functionals that match molecular beams, one of them RPBE), the mean absolute error was 0.41 eV (46% of the mean size) in rev-vdW-DF2, 0.50 (55%) in r²SCAN+rVV10, 0.35 (39%) in optB88-vdW and 0.16 (18%) in RPBE. On average rev-vdW-DF2 put the 7 from the gas 0.56 eV (77%) too low, the 5 splittings on the surface 0.29 eV (31%) too low and the 3 recombinations 0.28 eV (22%) too high. In rev-vdW-DF2, 29 differences between them of over 0.2 eV (0.87 on average) were 58% off, and 86% had the right sign. So rev-vdW-DF2 missed our pass mark (0.2 eV and 25%, with differences under 50% off and 85% right in sign). RPBE met it. Trends between faces are barely tested. No measured case had a halogen, a precursor or a large ligand, or was on Mo or a silicide.", "A random 162 steps were searched again on PET-MAD alone, about three times as hard and from another seed. In rev-vdW-DF2 its top was over 0.1 eV lower (about 14% of a typical barrier) in 24, and that much higher in 11. Only 10 of the lower ones were converged saddles that lead to the products, and those were at most 0.5 eV lower.", "As a test of the program alone, VASP made r²SCAN+rVV10 single points on the same structures for 1099 steps of smaller fragments without spin. Its barriers differed from our DFT code's by a mean 0.004 eV (0.6% of their mean size), and by at most 0.03."], "outcome": "The top is a saddle that was converged on DFT's forces, with a negative curvature along its mode. DFT relaxations from its two sides gave the structures before and after it. Those could stop at 0.05 eV/Å, so either may be a shelf and no true minimum.", "top_above_the_reactants_eV": {"rev-vdW-DF2": 0.56, "r²SCAN+rVV10": 0.68, "optB88-vdW": 0.59, "RPBE": 0.75, "range": "0.19 eV, 29% of their mean size (0.12 eV without RPBE)"}, "reaction_energy_eV": {"rev-vdW-DF2": -0.64, "r²SCAN+rVV10": -0.66, "optB88-vdW": -0.6, "RPBE": -0.5, "range": "0.16 eV, 27% of their mean size (0.06 eV without RPBE)", "signs": "agree"}, "rates": {"about": "By transition-state theory, at kT/h over the highest in free energy of the top and the two sides, with no tunnelling, diffusion or count of equivalent paths. Where two fragments meet, a constant is per site, and is to be multiplied by both coverages. The adsorbate's atoms vibrate harmonically on a rigid slab, with imaginary modes and those under 50 cm⁻¹ raised to that, which understates the entropy of what is loosely bound.", "°C": [200, 300, 400], "forward": {"rev-vdW-DF2_zero_point_change_to_the_top_eV": -0.06, "rev-vdW-DF2_prefactor_over_the_top_at_300_°C_per_s": "6.9e+12", "log10_rate_constant_per_s": {"rev-vdW-DF2": [7.4, 8.4, 9.1], "r²SCAN+rVV10": [6.1, 7.3, 8.2], "optB88-vdW": [7.2, 8.2, 8.9], "RPBE": [5.5, 6.8, 7.7], "range": [1.9, 1.6, 1.4], "range_without_RPBE": [1.3, 1.1, 0.9]}}, "backward": {"rev-vdW-DF2_zero_point_change_to_the_top_eV": -0.02, "rev-vdW-DF2_prefactor_over_the_top_at_300_°C_per_s": "1.1e+13", "log10_rate_constant_per_s": {"rev-vdW-DF2": [0.4, 2.7, 4.2], "r²SCAN+rVV10": [-1.1, 1.4, 3.2], "optB88-vdW": [0.6, 2.8, 4.4], "RPBE": [0.0, 2.3, 4.0], "range": [1.7, 1.4, 1.2], "range_without_RPBE": [1.7, 1.4, 1.2]}}}, "in_rev-vdW-DF2": {"apart": {"SiH3*": "Si to 3 Ti; H to 1 Ti (×2)", "H*": "H to 3 Ti", "SiH2*": "Si to 3 Ti; H to 1 Ti (×2)"}, "along_the_path": {"before": {"eV_against_the_top_on_the_structures_mesh": -0.04, "parting_Si1–H3_Å": 1.72, "bonded": "Si to 3 Ti; H to 1 Ti (×2); H to 3 Ti"}, "top": {"eV_against_the_top_on_the_structures_mesh": 0.0, "parting_Si1–H3_Å": 2.02, "bonded": "Si to 3 Ti; H to 1 Ti (×2); H to 3 Ti"}, "after": {"eV_against_the_top_on_the_structures_mesh": -0.52, "parting_Si1–H3_Å": 3.12, "bonded": "Si to 3 Ti; H to 1 Ti (×3)"}}, "at_the_top": {"bonds_to_the_slab_Å": {"Si1–Ti(s)": [2.49, 2.74, 2.74], "H2–Ti(s)": [2.0], "H3–Ti(s)": [1.9, 1.9, 1.92], "H4–Ti(s)": [2.0]}, "own_bonds_Å": {"Si1–H2": 1.59, "Si1–H4": 1.59}, "bader_charge_e": -1.12, "bader_charges_e": {"Si1": 0.88, "H2": -0.67, "H3": -0.67, "H4": -0.67}, "work_function_eV": {"clean": 4.54, "with_it": 4.62}, "d_band_centre_of_the_bonded_atoms_when_clean_eV": 0.95, "moment_of_the_cell_μB": {"clean": 2.07, "with_it": 2.2}, "largest_move_of_a_slab_atom_Å": 0.14, "wavenumbers_cm-1": "585i 190 215 243 538 713 870 929 1261 1325 1612 1624", "structure_Å": "Si1 0.00 0.00 1.71; H2 -0.34 -1.55 1.82; H3 -0.20 -0.12 -0.29; H4 -1.51 0.48 1.82; Ti(s) -0.23 -2.01 -0.13; Ti(s) -1.86 0.80 -0.13; Ti(s) 1.45 0.84 -0.13"}}, "doubts": ["Some of these results are doubtful; see the notes after them."], "notes_on_the_results": {"doubts": ["SiH3* has no spin in r²SCAN+rVV10, which would make the slab a stronger magnet. Its energy includes rev-vdW-DF2's change with spin less the clean slab's, of -0.02 eV.", "SiH3* had the program's warning on its electronic state: unconfirmed state.", "H* has no spin in r²SCAN+rVV10, which would make the slab a stronger magnet. Its energy includes rev-vdW-DF2's change with spin less the clean slab's, of -0.03 eV.", "H* had the program's warning on its electronic state: changed order, unconfirmed state.", "SiH2* has no spin in r²SCAN+rVV10, which would make the slab a stronger magnet. Its energy includes rev-vdW-DF2's change with spin less the clean slab's, of -0.01 eV.", "SiH2* had the program's warning on its electronic state: unconfirmed state.", "The top has no spin in r²SCAN+rVV10, which would make the slab a stronger magnet. Its energy includes rev-vdW-DF2's change with spin less the clean slab's, of -0.01 eV.", "The top had the program's warning on its electronic state: unconfirmed state."]}, "run_times": ["a search for a fragment's poses with the learned potential PET-MAD (94 atoms): 191 s on 16 vCPUs (AMD EPYC).", "a search for a step's saddles with the learned potential PET-MAD (94 atoms): 1,091 s on 16 vCPUs (Intel Xeon).", "rev-vdW-DF2 search for a saddle and its ends in our DFT code, with the learned potential PET-MAD choosing the steps (94 atoms): 1,853 s on 16 vCPUs (AMD EPYC).", "rev-vdW-DF2 relaxation of a slab in our DFT code (90 atoms): 360 s on 16 vCPUs (AMD EPYC).", "rev-vdW-DF2 single point on a slab in our DFT code, with a search for lower electronic states, 5 runs (90 to 94 atoms): 38 to 9,352 s each on 16 vCPUs (AMD EPYC, Intel Xeon).", "r²SCAN+rVV10 single point on a slab in our DFT code, with a search for lower electronic states, 2 runs (90 to 94 atoms): 251 to 334 s each on 16 vCPUs (AMD EPYC, Intel Xeon).", "optB88-vdW single point on a slab in our DFT code, with a search for lower electronic states, 2 runs (90 to 94 atoms): 889 to 3,771 s each on 16 vCPUs (AMD EPYC, Intel Xeon).", "RPBE single point on a slab in our DFT code, with a search for lower electronic states, 2 runs (90 to 94 atoms): 841 to 1,175 s each on 16 vCPUs (AMD EPYC, Intel Xeon).", "searches for saddles and their ends with a learned potential, and not DFT (94 atoms): 27 s on one shared H100.", "rev-vdW-DF2 force constants of an adsorbate by finite differences in our DFT code (94 atoms): 975 s on 16 vCPUs (Intel Xeon)."]}